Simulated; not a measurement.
{"fragment": "CH3", "formula": "CH3", "covered_by": "CH3*, 8 in the cell, or 6.8 a nm²", "face": "CoSi(100)", "about": "Part of a network of reactions for the thermal atomic layer deposition of CoSi on itself. The slab was cut from the crystal at rev-vdW-DF2's lattice (a = 4.419 Å), and is 7.5 Å thick, with its lowest 50% of atoms held and Co and Si outermost. In rev-vdW-DF2 it had the lowest surface energy, by only 1 to 3%, of 29 endings of 6 low-index faces that aren't polar, each in its smallest cell, at chemical potentials midway between those of the film's equilibria with its two neighbouring solids. In rev-vdW-DF2's tests of this slab with Cl, CO and an adatom, a finer k-mesh than the energies' moved an energy of adsorption by up to 0.008 eV (0.5%), a wider cell (where the site was the same) by 0.005 eV (0.3%), and more held layers by 0.01 eV (0.7%), where the percentages are of those energies' mean size. The clean slab has no moment in rev-vdW-DF2, but r²SCAN+rVV10 has a magnetic state that is 20 meV an atom lower, which isn't used.", "method": "Plane-wave PAW DFT in our DFT code. rev-vdW-DF2 made the structures and vibrations, from starts that learned potentials proposed, and r²SCAN+rVV10, optB88-vdW and RPBE are single points on those structures. optB88-vdW is close kin to rev-vdW-DF2, so their agreement shows little. RPBE has no dispersion, so it binds large fragments too weakly, to the slab and to each other. A star marks what is adsorbed. Energies are electronic, with no zero-point energy unless they say so. PET-MAD ran with D3 dispersion. The slab is Co48Si48, with its lowest 48 atoms held, in a cell of 1.17 nm² by 22.5 Å, with a dipole correction. Its k-mesh is 2×2 shifted for structures and 3×3 for energies, which are extrapolated from a Gaussian smearing of 0.2 eV. Each energy had a search for lower electronic states. rev-vdW-DF2's also tested for a magnet, and the other methods have spin only where it found one. In a bond or a structure the slab's atoms are marked (s) and the layer's (l), and z is from the slab's highest atom under the layer alone. Atoms count as bonded within 1.22 times the sum of their covalent radii plus 0.1 Å, and hollows of different stacking aren't told apart. Wavenumbers are with the slab held still, so by the reduced mass the stretch of a bond to one of its atoms is too low, by up to about half where that atom is much the lighter. The layer is held still too, so the stretch of a heavy atom's bond to one of its light atoms can be several times too low. The layer's copies are spectators, and whatever the equation names is added to them. Every structure has that same count, which stay whole on the slab but are arranged anew, and its energy is taken against the layer alone, as its own search arranged it, which needn't be the lowest way. What is added can squeeze the spectators into the rest of a small cell, which can cost more than on a wide face at this coverage. Only a metal atom that is added, bare or in a complex, may bond to spectators, and not if one of its ligands is their like. Any other bond to one counts as another species, and so as another step. Whether such a layer would form, or last at a process's temperature, isn't tested here.", "the_layer_alone_in_rev-vdW-DF2": {"copies_by_their_bonds": {"C to 1 Co and 1 Si; H to 1 Co": 4, "C to 1 Co": 2, "C to 1 Si": 2}}, "known_errors": ["Against 9 binding energies of H, O and small molecules on Ru, Rh and Ir, derived from measurements, the mean absolute error was 0.33 eV (29% of the mean size) in rev-vdW-DF2, 0.49 (43%) in r²SCAN+rVV10, 0.33 (29%) in optB88-vdW and 0.29 (25%) in RPBE. In rev-vdW-DF2, all of them were too strong. RPBE's error is mostly that of NH₃ and two alkanes, which it binds too weakly or not at all. In rev-vdW-DF2, 7 differences between them of over 0.2 eV (0.61 on average) were 25% off, and 100% had the right sign. So rev-vdW-DF2 missed our pass mark (0.2 eV and 25%, with differences under 50% off and 85% right in sign). Trends between faces are barely tested. No measured case had a halogen, a precursor or a large ligand, or was on Mo or a compound.", "That check is of clean faces. Among spectators only two values were checked, water's binding among O on Ru and CO's barrier to burning among O on Rh (with 0.44 of a layer, against the measured 0.5), and the mean absolute error was 0.18 eV (20% of the mean size) in rev-vdW-DF2, 0.33 (37%) in r²SCAN+rVV10, 0.18 (21%) in optB88-vdW and 0.27 (30%) in RPBE. These are too few for a pass.", "A lower arrangement may exist. A fragment that is no step's reactant has seldom had such a start.", "Of 161 random states and tops on covered faces, a search twice as long from another seed found one lower by over 0.1 eV for 29 (18%), by 1.12 eV at most, and only a higher one for 25. It found one for 1 of the 2 that had none.", "In 14 random cases with no spin in the narrower cells, VASP's r²SCAN+rVV10 gave the saddles' heights over their two ends within 0.008 eV of this program's on average (1.0% of their mean size), and 0.04 eV at worst."], "search": "The learned potential PET-MAD relaxed 68 starts, and then 32 changes to the lowest. Some were set aside, as a spectator broke up (15 starts); a spectator rose out of contact with the slab (5 starts). Another learned potential relaxed the lowest again. DFT relaxed 5 of the proposed structures.", "reaction": "CH3(g) → CH3*", "its_energy_eV": {"covered": {"rev-vdW-DF2": -1.53, "r²SCAN+rVV10": -1.33, "optB88-vdW": -1.56, "RPBE": -0.83, "range": "0.73 eV, 56% of their mean size (0.23 eV without RPBE)", "signs": "agree"}, "clean": {"rev-vdW-DF2": -2.3, "r²SCAN+rVV10": -2.27, "optB88-vdW": -2.23, "RPBE": -1.78}}, "rise_from_the_clean_face_eV": {"rev-vdW-DF2": 0.77, "r²SCAN+rVV10": 0.94, "optB88-vdW": 0.68, "RPBE": 0.95, "range": "0.27 eV, 32% of their mean size (0.26 eV without RPBE)", "signs": "agree"}, "in_rev-vdW-DF2": {"bonded": "C to 1 Co and 1 Si; H to 1 Co", "bonded_on_the_clean_face": "C to 1 Co and 1 Si; H to 1 Co", "bonds_to_the_slab_Å": {"C1–Si(s)": [1.95], "C1–Co(s)": [2.23], "H2–Co(s)": [1.77]}, "own_bonds_Å": {"C1–H2": 1.15, "C1–H3": 1.1, "C1–H4": 1.1}, "bader_charge_e": -0.6, "bader_charges_e": {"C1": -0.66, "H2": -0.01, "H3": 0.03, "H4": 0.05}, "work_function_eV": {"the_layer_alone": 4.32, "with_it": 4.44}, "wavenumbers_cm-1": "159 264 344 474 713 757 1250 1300 1453 2449 2966 3036", "to_the_nearest_spectators_Å": ["H4–H(l) 1.92", "H2–C(l) 2.60", "H2–H(l) 2.66"], "structure_Å": "C1 0.00 0.00 1.48; H2 1.08 -0.39 1.42; H3 -0.56 -0.80 1.98; H4 0.10 0.88 2.13; Si(s) -0.91 0.58 -0.14; Co(s) 1.22 -0.43 -0.34; H(l) -0.75 2.60 2.07; C(l) 1.83 -2.84 1.83; H(l) 3.66 0.07 1.90"}, "run_times": ["a search for a fragment's layers with the learned potential PET-MAD (168 atoms): 8,293 s on 16 vCPUs (AMD EPYC).", "anneals by molecular dynamics, and relaxations with a learned potential, and not DFT (128 atoms): 125 s on one shared H100.", "relaxations with a learned potential, and not DFT, 2 runs (128 to 132 atoms): 1 to 2 s each on one shared H100.", "rev-vdW-DF2 relaxation of a slab in our DFT code, 10 runs (128 to 132 atoms): 68 to 159 s each on 16 vCPUs (AMD EPYC).", "rev-vdW-DF2 single point on a slab in our DFT code, with a search for lower electronic states, 5 runs (128 to 132 atoms): 31 to 1,154 s each on 16 vCPUs (AMD EPYC, Intel Xeon).", "a search for a fragment's poses with the learned potential PET-MAD (100 atoms): 134 s on 16 vCPUs (AMD EPYC).", "a search for a fragment's poses among spectators with the learned potential PET-MAD (132 atoms): 469 s on 16 vCPUs (AMD EPYC).", "r²SCAN+rVV10 single point on a slab in our DFT code, with a search for lower electronic states, 2 runs (128 to 132 atoms): 210 to 532 s each on 16 vCPUs (AMD EPYC, Intel Xeon).", "optB88-vdW single point on a slab in our DFT code, with a search for lower electronic states, 2 runs (128 to 132 atoms): 61 to 64 s each on 16 vCPUs (AMD EPYC).", "RPBE single point on a slab in our DFT code, with a search for lower electronic states, 2 runs (128 to 132 atoms): 37 to 62 s each on 16 vCPUs (AMD EPYC).", "rev-vdW-DF2 force constants of an adsorbate by finite differences in our DFT code (132 atoms): 375 s on 16 vCPUs (AMD EPYC)."]}